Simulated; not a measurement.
{"formula": "SrNi4O8", "space_group": "R-3m", "property": "barrier to an ion's migration", "of": {"ion": "Sr", "charge": 2, "mechanism": "vacancy", "path": "the easiest"}, "method": {"name": "r²SCAN+U (U = 2.4 eV on Ni) in a supercell, on paths from nudged elastic bands in the learned potential PET-OMat", "program": "The DFT code, with UPET 0.3.1 and ASE 3.30 for the paths", "known_error": "For doubly charged ions in magnets we have compared only two barriers with measurements, and r²SCAN+U was within the measured range for Co in CoO, and 0.4 eV above it for Ni in NiO, where half of that came from a saddle that ended in a higher electronic state."}, "notes": ["The barrier is the least energy, above the lowest form of one isolated vacancy, at which the hops that were found join into an endless path. The energy to make the vacancy, its binding to other defects, and zero-point motion are left out.", "The supercell has 104 atoms and repeats every 11.3 Å, with the crystal's lattice held. The vacancy is made by removing Sr²⁺, against a uniform background charge, so no polaron goes with it.", "The potential's own figures come from structures that the learned potential PET-OMat relaxed and DFT didn't. The potential was trained on PBE, and has no notion of charge.", "The search follows a limited number of forms and hops, and can miss a lower path.", "Fixed settings of the search for hops, unless a run says otherwise: BFGS relaxes the defect's forms to 0.015 eV/Å or for 150 steps, whichever comes first. Each hop is first relaxed halfway along, in up to 5 of the roomiest ways past the atoms in between. Only hops that may bear on a barrier, and a few more, get a band, by one of those ways. Another way gets one only if its middle lies below that band's top, so a lower way can be missed. A band starts with 5 to 9 images between its ends, and has springs of 1 eV/Å² and the improved tangent. FIRE moves it to 0.3 eV/Å or for 25 steps, and then, with its top image climbing and looser limits for the others, to 0.04 eV/Å or for 80 steps. A band that passes a resting place is split there. A top image that hasn't settled is then moved on its own, by BFGS. A hop is given up if its ends relax to other places, if over 0.12 eV/Å is left on its top image, or if an atom jumps over 2.2 Å between images. In a larger cell BFGS relaxes each form and saddle to 0.01 eV/Å or for 110 steps, with a saddle kept from moving along its band. Any band still running 120 minutes into the search is stopped, and so is any relaxation at 180 minutes.", "Fixed settings of DFT's correction of a hop: it takes up to 10 quasi-Newton steps, which start from the potential's force constants and move no atom over 0.2 Å. They end once the next is predicted to change the energy by under 0.02 eV, or 0.06 after the last that is allowed, and that change is added. A saddle whose first forces reach 0.15 eV/Å (rms) is also tested by a step off it, if any step is left.", "The remaining notes are on the crystal's structure and ground state.", "In our tests on oxides of divalent Mn or Ni, the gap in r²SCAN with a U was mostly too narrow, by up to 1.8 eV.", "r²SCAN+U can choose the wrong magnetic order, or give one to a crystal that really has none."], "caution": "Some of these results are doubtful; see the notes after them.", "structure": {"cell": {"a": 5.667, "c": 17.92}, "sites": [["Sr", "3a", 0, 0, 0], ["Ni", "3b", 0, 0, 0.5], ["Ni", "9d", 0.5, 0, 0.5], ["O", "6c", 0, 0, 0.2198], ["O", "18h", 0.1562, 0.8438, 0.1114]], "relaxed_in": "r²SCAN+U (U = 2.4 eV on Ni)", "starting_structure": "a calculated one from the Materials Project"}, "values": {"barrier_eV": 0.63, "path_crosses_the_crystal": "in the ab plane", "hops_calculated_in_DFT": [{"between": "two Sr sites", "length_Å": 5.67, "direction": "along a", "saddle_above_the_lowest_form_eV": 0.63}], "neighbours_of_the_moving_ion": {"at_the_limiting_saddle": "3 O at 2.36 to 2.74 Å, 3 more O at 2.80 to 2.98 Å and 2 Ni at 3.16 to 3.25 Å", "nearest_other_atom_there": "O at 3.39 Å", "nearest_O_there_had_they_not_moved": "2.14 to 2.81 Å", "nearest_O_when_it_is_on_its_lattice_site": "6 at 2.52 Å"}, "by_the_learned_potential_alone": {"barrier_without_size_correction_eV": 0.96, "energies_along_the_limiting_hop_without_size_correction_eV": [0.0, 0.16, 0.6, 0.91, 0.71, 0.53, 0.72, 0.96, 0.65, 0.26, 0.11], "limiting_hop_bows_by_Å": 0.0}}, "ground_state": {"method": "r²SCAN+U", "program": "dft", "energy_above_hull_meV_per_atom": 38, "magnetic_order": "antiferromagnetic"}, "notes_on_the_results": {"notes": ["In PET-OMat the perfect supercell is slightly unstable: relaxed from small random shifts, its atoms end up to 0.19 Å from their sites, and its energy falls by 0.5 meV per atom, or 0.05 eV in all. The hops are those of the distorted supercell, with one of each kind standing for the rest, though sites that should be alike differ by 0.11 eV.", "The barrier isn't corrected for the strain between the defect and its periodic copies, which is often worth 0.1 eV. The potential's correction, from a cell of 312 atoms (13.6 Å), wasn't applied, since the potential misses r²SCAN+U's energy for a form or saddle here by over 0.2 eV. By a sum over point charges, the charge's interaction with its copies makes the barrier too high by about 1.8 eV divided by the static permittivity, which wasn't calculated.", "In the potential, and before any correction for the cell's size, the limiting hop has a resting place on the way, 0.43 eV below the saddle.", "The supercell's net moment is 0.0 μB with the vacancy at rest, and 2.0 at the saddle. Each was started from one pattern of spins, and other states of the spins or orbitals, which weren't searched, could shift the barrier.", "On the potential's vacancy and saddle, r²SCAN+U found forces of 0.40 eV/Å (rms). Relaxing them in r²SCAN+U moved atoms by up to 0.19 Å. That took 8 steps for the vacancy and 6 steps for the saddle.", "Of 2 candidate hops, the potential has a finished band for 1. Those with no finished band include one of 6.81 Å along ⟨−1 1 1⟩, whose roughly relaxed middle lies at 3.33 eV.", "No barrier is given for all three directions, since the search in the learned potential failed to reach the saddle of a hop that may decide the barrier.", "PET-OMat learned the oxides and fluorides of Ni with a Hubbard U. PET-OMat takes no spins as input, and learned mostly from parallel ones.", "In the supercell the potential has 0.96 eV for the saddle that limits its own easiest path, and on the same structures, with no atom moved, a second potential, MACE-MPA-0, has 0.67 eV.", "The remaining notes are on the crystal's structure and ground state.", "Learned potentials relaxed some other structures of this formula and put them higher, and DFT didn't calculate them, so one may still be lower."]}, "run_times": {"this_property": ["The learned potential PET-OMat, relaxations and nudged elastic bands for a vacancy's hops, then single points of the smaller cell in MACE-MPA-0 (103 atoms, at least 1 path, minima and saddles relaxed again with 311 atoms): 14 min on 16 vCPUs (AMD EPYC).", "The learned potential PET-OMat, finite-difference Hessian to precondition DFT's steps, 2 runs (103 atoms): 1.9 to 2.0 min each on 4 vCPUs (AMD EPYC).", "r²SCAN+U single point, 17 runs (103 atoms, 4 k-points, spin-polarised, charged cell): 58 s to 2.3 min each on 16 vCPUs, summing to 25 min.", "Together these used 11 vCPU-hours."]}}